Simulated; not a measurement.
{"formula": "WMoSe4", "space_group": "P-6m2", "property": "vacancy", "of": {"defect": "Se vacancy", "site": ["Se", "2g", 0, 0, 0.3736], "charge": 0}, "method": {"name": "r²SCAN+rVV10 supercell, relaxed in a fixed cell", "program": "dft", "known_error": "In 25 pure metals the vacancy's energy was 0.3 eV from the measured one on average and up to 1.1 eV off, and five vacancies other than O's in compounds with a gap were 0.2 to 1.1 eV too low; no alloy or metallic compound was checked, and of magnetic compounds only two oxides, whose O vacancies were 0.3 and 0.9 eV too high."}, "notes": ["It is in a supercell of 72 atoms that repeats every 11.4 Å.", "In the compound the chemical potential of Se is at most its element's, and wherever it is lower, the vacancy costs less by as much.", "Only the neutral defect was calculated, though in a crystal with a gap a charged one may cost less.", "An element's sites are numbered in the order in which the structure lists them.", "The values leave out spin–orbit coupling."], "caution": "The crystal's structure or ground state is in some doubt; see the notes after the results.", "structure": {"cell": {"a": 3.302, "c": 13.122}, "sites": [["W", "1a", 0, 0, 0], ["Mo", "1d", "1/3", "2/3", 0.5], ["Se", "2g", 0, 0, 0.3736], ["Se", "2h", "1/3", "2/3", 0.1269]], "relaxed_in": "r²SCAN+rVV10", "starting_structure": "a calculated one from the Alexandria database"}, "values": {"formation_energy_with_its_atom_put_in_its_element_eV": 3.03, "the_same_with_no_atom_moved_eV": 3.26, "element_as": "trigonal Se (space group P3_121)", "change_of_net_moment_muB": 0.0}, "ground_state": {"method": "r²SCAN+rVV10", "program": "dft", "energy_above_hull_meV_per_atom": 1, "magnetic_order": "none"}, "notes_on_the_results": {"notes": ["Of the sites that DFT relaxed, the cheapest is Se1.", "Relaxing moves the nearest atoms: 3 Mo by 0.04 Å inwards.", "The crystal's gap in r²SCAN+rVV10 is 1.02 eV, and the vacancy leaves 4.0 empty states in it, about 0.7 eV above the valence band. Its filled levels lie in the valence band or near it, so any electrons that it frees lie that low, which doesn't rule out a deep donor.", "A learned potential (PET-OMat) gave DFT its first guesses, and found no other low minimum by pushing the atoms around this vacancy. Also relaxed: Se2, 0.08 eV higher (its largest move is Se's 0.13 Å).", "The remaining notes are on the crystal's structure and ground state.", "At its size, the gap in r²SCAN+rVV10 is typically 20 to 40% too narrow, by our tests, and can be under half the real one."]}, "run_times": {"this_property": ["The learned potential PET-OMat, relaxations of a supercell with a vacancy (71 atoms, 2 defect positions): 67 s on 16 vCPUs (AMD EPYC).", "r²SCAN+rVV10 relaxation in a fixed cell, 3 runs (2×2×2 k-mesh): from 42 s (72 atoms, 5 steps) to 53 s (71 atoms, 6 steps) on 16 vCPUs (AMD EPYC), summing to 2.3 min.", "r²SCAN+rVV10 single point, 8 runs (71 atoms): from 23 s (2×2×2 k-mesh) to 60 s (2×2×2 k-mesh, spin-polarised) on 16 vCPUs, summing to 5.8 min.", "r²SCAN+rVV10 single point, 2 runs (6 atoms): 5 s (96 k-points) and 6 s (216 k-points) on 4 vCPUs (AMD EPYC).", "Together these used 2.5 vCPU-hours.", "Its runs, timed or not, include those on the perfect crystal, but not any shared ones behind its element's energy."]}}